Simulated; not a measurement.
{"formula": "Sr3PbO", "space_group": "Pm-3m", "property": "relaxed structure and formation energy", "method": {"name": "r²SCAN+rVV10", "program": "dft", "known_error": "On compounds with a large volume per atom in our tests, it missed measured formation enthalpies by 0.06 eV per atom and volumes by 1.7% on average. Its competing phases and elements may have used one too. Put on one zero, their energies agreed within 0.13 meV per atom in nine of ten, but about one magnetic run in fifty ended in another state."}, "notes": ["A learned potential took the relaxation's first steps, and DFT finished it. No distortion of lower symmetry was looked for, except any that an order of spins or orbitals brings, so the crystal may be unstable against one.", "The values with spin–orbit coupling rest on a further run, with no atom moved. All the others leave it out.", "The hull is built from a list of measured and predicted phases of these elements, in the same method. Most of those were relaxed by a learned potential and then loosely by DFT, which in a few left the potential's cell as it was.", "Without spin–orbit coupling, which lowers free atoms of Tl, Pb, Bi and Po, the cohesive energy is too high.", "Our list of phases has no other structure of this formula, so none was compared."], "caution": "Some of these results are doubtful; see the notes after them.", "structure": {"cell": {"a": 5.14}, "sites": [["Sr", "3c", 0, 0.5, 0.5], ["Pb", "1a", 0, 0, 0], ["O", "1b", 0.5, 0.5, 0.5]], "relaxed_in": "r²SCAN+rVV10", "before_relaxation": {"source": "a measured one from the Crystallography Open Database", "space_group": "Pm-3m", "cell": {"a": 5.15}, "sites": [["Sr", "3c", 0, 0.5, 0.5], ["Pb", "1a", 0, 0, 0], ["O", "1b", 0.5, 0.5, 0.5]]}}, "values": {"formation_energy_eV_per_atom": -1.703, "energy_above_hull_meV_per_atom": 0, "cohesive_energy_eV_per_atom": 4.06, "band_gap_eV": 0.0, "states_at_fermi_level_per_eV_per_atom": 0.003, "unenhanced_sommerfeld_coefficient_mJ_per_K2_per_mol_of_atoms": 0.007, "density_g_per_cm3": 5.94, "volume_Å3_per_atom": 27.16, "magnetic_order": "none", "formation_energy_with_spin_orbit_eV_per_atom": -1.711, "band_gap_with_spin_orbit_eV": 0.0, "states_at_fermi_level_with_spin_orbit_per_eV_per_atom": 0.004, "dimensions_of_bonding": 3, "is_polar": false, "nearest_neighbours_Å": {"Sr–O": 2.57, "Sr–Pb": 3.63}, "neighbours": {"Sr": "2 O at 2.57 Å (180° apart), 8 Sr at 3.63 Å and 4 Pb at 3.63 Å", "Pb": "12 Sr at 3.63 Å [cuboctahedron]", "O": "6 Sr at 2.57 Å [OSr₆ octahedron]"}, "lowest_mixture_of_other_formulas": [{"formula": "Sr2Pb", "space_group": "Pnma", "share_of_atoms": 0.6, "formation_energy_eV_per_atom": -0.717, "structure_is_from": "the Materials Project"}, {"formula": "SrO", "space_group": "Fm-3m", "share_of_atoms": 0.4, "formation_energy_eV_per_atom": -3.043, "structure_is_from": "the Materials Project"}], "energy_above_that_mixture_meV_per_atom": -56}, "measured": ["Measured at an unlisted temperature: a = 5.150 Å (Widera and Schäfer, Materials Research Bulletin 15, 1805, 1980; COD 1525463). The relaxed volume is 0.6% smaller.", "The measured binding energy of the core level of its Pb atoms is 136.1 eV, for the 4f7/2 line, counted from the Fermi level, by x-ray photoelectron spectroscopy, on a single-crystalline film (Huang et al., arXiv:1909.12270, 2019).", "Measured: volume 27.32 Å³/atom (diffraction)."], "notes_on_the_results": {"notes": ["The states at the Fermi level are averaged over about 0.1 eV. The mesh of k-points doesn't resolve so few, so they and the Sommerfeld coefficient are only rough.", "The formation energy is relative to fcc Sr (ferromagnetic in r²SCAN+rVV10, unlike the real metal; the moments lower it by about 8 meV per atom), fcc Pb and O₂ molecules.", "The relaxed crystal is itself among the listed phases, one from the Materials Project, and the Materials Project or the COD lists a sample in its space group.", "No moments survive from a start with parallel spins.", "Any gap is under 0.05 eV, as the valence and conduction bands touch or nearly do. They are at most 0.02 eV apart.", "With spin–orbit coupling any gap is at most 0.02 eV.", "Its bands, in r²SCAN+rVV10, touch or overlap only slightly, and that functional can close a real gap."]}, "run_times": {"relaxation_and_ground_state": ["r²SCAN+rVV10 single point, 4 runs (5 atoms): from 4 s (256 k-points, light settings) to 7 s (5×5×5 k-mesh, spin-polarised) on 4 vCPUs (AMD EPYC), summing to 23 s.", "r²SCAN+rVV10 relaxation (5 atoms, 7×7×7 k-mesh, 4 steps): 8 s on 4 vCPUs (AMD EPYC).", "r²SCAN+rVV10 single point with band energies, 3 runs (5 atoms, 500 k-points): from 5 s (bands at 2 k-points) to 16 s (bands at 204 k-points) on 4 vCPUs (AMD EPYC), summing to 30 s.", "r²SCAN+rVV10 single point with density of states (5 atoms, 128 k-points, 1,024-point k-mesh for the density of states): 6 s on 4 vCPUs (AMD EPYC).", "r²SCAN+rVV10+SOC single point with density of states (5 atoms, 128 k-points, 1,024-point k-mesh for the density of states): 7 s on 16 vCPUs (AMD EPYC).", "r²SCAN+rVV10+SOC single point with band energies (5 atoms, 128 k-points, bands at 7 k-points): 8 s on 4 vCPUs (AMD EPYC).", "r²SCAN+rVV10+SOC single point with band energies (5 atoms, 128 k-points, with a search for the band edges over many further k-points): 9 s on 16 vCPUs (AMD EPYC).", "Together these used 9.3 vCPU-minutes."]}}